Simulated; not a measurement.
{"formula": "Gd5Sn3O", "space_group": "I4/mcm", "property": "electric field gradients and quadrupole couplings", "method": {"name": "r²SCAN", "program": "dft", "known_error": "In our tests on 74 crystals, none a known magnet or with a U, 83 quadrupole couplings lay typically 10% from the measured ones, but small ones can be far off, and in four salts with nearly degenerate d orbitals Fe's Mössbauer splittings were mostly 1.6 to 3 times too large."}, "notes": ["The gradients are for atoms at rest. Vzz is the tensor's principal value of largest size. A coupling is the size of eQVzz/h, for the isotope's tabulated quadrupole moment Q (Stone, IAEA, INDC(NDS)-0833, 2021). A site's number counts its element's sites in the structure's order.", "Spin–orbit coupling is left out, which can move the gradients at and beside Gd and Sn. In our tests it moved some heavy elements' by next to nothing, and Bi's in Bi₂Se₃ by over half.", "The gradient at Gd1 and Gd2 is less sure than the known error says: in our tests on three metals, Gd's was 0.4 to 1.6 times the measured one.", "The gradients are those of the magnetic state, whose order, uneven filling of the orbitals or slight distortion can give a site a gradient or an asymmetry that the structure's symmetry forbids. Where it makes a site's atoms differ, the largest is given. An NQR line leaves out the hyperfine field of that order, which would split it.", "The remaining notes are on the crystal's structure and ground state.", "r²SCAN can choose the wrong magnetic order in a metal."], "caution": "Some of these results are doubtful; see the notes after them.", "values": {"sites": {"Gd1": {"Vzz_1e21_V_per_m2": 14.5, "asymmetry": 0.0, "isotope": "155Gd", "quadrupole_coupling_size_MHz": 444, "highest_NQR_line_MHz": 222}, "Gd2": {"Vzz_1e21_V_per_m2": -11.4, "asymmetry": 0.21, "isotope": "155Gd", "quadrupole_coupling_size_MHz": 350, "highest_NQR_line_MHz": 176}, "Sn1": {"Vzz_1e21_V_per_m2": 2.99, "asymmetry": 0.0}, "Sn2": {"Vzz_1e21_V_per_m2": 22.1, "asymmetry": 0.07}, "O": {"Vzz_1e21_V_per_m2": -0.09, "asymmetry": 0.0, "Vzz_axis": "along c", "isotope": "17O", "quadrupole_coupling_size_MHz": 0.056, "highest_NQR_line_MHz": 0.017}}}, "structure": {"cell": {"a": 8.144, "c": 14.338}, "sites": [["Gd", "4c", 0, 0, 0], ["Gd", "16l", 0.1558, 0.6558, 0.1532], ["Sn", "4a", 0, 0, 0.25], ["Sn", "8h", 0.3669, 0.8669, 0], ["O", "4b", 0, 0.5, 0.25]], "relaxed_in": "r²SCAN", "starting_structure": "a guess, made by putting other elements into another crystal's structure, and relaxing or resizing it with learned potentials"}, "ground_state": {"method": "r²SCAN", "program": "dft", "energy_above_hull_meV_per_atom": 0, "magnetic_order": "ferromagnetic"}, "notes_on_the_results": {"notes": ["At O, a coarser mesh of k-points changes the gradient by 10%.", "By Löwdin's projections, O's p orbital along the axis of Vzz holds 1.63 electrons, and the two across it 1.63 each on average. These counts move charge from anions to cations, so they compare only between sites with like neighbours, and to about 0.03 electron. In our tests an imbalance of under 0.2 electron followed the gradient poorly.", "At Gd1, Gd2, Sn1 and Sn2, a coarser mesh of k-points may change the gradient by up to a quarter, or by 0.04 × 10²¹ V/m² where it is small."]}, "run_times": {"this_property": ["r²SCAN single point with electric field gradients, 2 runs (18 atoms, spin-polarised): 67 s (200 k-points) and 2.3 min (432 k-points) on 16 vCPUs (AMD EPYC).", "r²SCAN single point (18 atoms, 200 k-points, spin-polarised): 87 s on 16 vCPUs (AMD EPYC).", "Together these used 78 vCPU-minutes."]}}